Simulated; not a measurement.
{"formula": "Sr2LaGa4", "space_group": "Immm", "property": "orbital make-up of the electronic states", "method": {"name": "r²SCAN, with Löwdin's projections of the states", "program": "our DFT code", "known_error": "In our tests on 61 crystals, our DFT code and VASP agreed within 0.05 eV on a centre and 1 point on a share nine times in ten, but another choice of orbitals often changes a share by 10 to 60% of itself, and typically moves a centre by 0.1 eV, or by 0.3 for an early metal's d and 0.7 for a metal's p."}, "notes": ["Our DFT code projects the states on free atoms' orbitals, made orthogonal by Löwdin's method, and our own script averages over energy, so counts and shares are approximate.", "A shell's centre is the mean energy of the middle 80% of its filled states, over all its element's atoms, and its marks are the means around their 10% and 90% points. Its count includes its share of the bonds, so a formally empty shell has one too.", "Energies are from the Fermi level, and states are counted down to −12 eV, or −17 for La 5d, Ga 4s and Ga 4p. A shell may have gaps between its marks, so its centre is a mean and needn't be a level. Weight in a distant band can pull a mark far out, and the centre too.", "Densities of states are of both spins, and are converged to about 5%, except beside narrow peaks and in dips. Those at the Fermi level are averaged over about 0.1 eV, so beside a steep edge they take in its tail.", "The rest of the states lies in shells that aren't named, such as most elements' outer s, or in no orbital, as between the atoms. Most metals' empty p shells aren't projected on, so their neighbours' counts and shares take in part of that weight.", "The empty d shell of Sr is projected on for the shares, and not for the counts.", "The d shells of Sr and La are wide enough to take in part of the neighbours' states, so their weight in the filled states and at the Fermi level can be too high.", "The f shell of La is empty in the free atom, so its count is mixed in from other states, and its weight in the filled states and at the Fermi level depends much on the projection."], "values": {"filled_shells": {"La 5d": {"electrons_per_atom": 1.9, "centre_eV": -1.64, "lower_mark_eV": -6.4, "upper_mark_eV": -0.2}, "La 4f": {"electrons_per_atom": 0.1, "centre_eV": -1.24, "lower_mark_eV": -4.6, "upper_mark_eV": -0.2}, "Ga 4s": {"electrons_per_atom": 1.2, "centre_eV": -6.07, "lower_mark_eV": -8.1, "upper_mark_eV": -2.6}, "Ga 4p": {"electrons_per_atom": 2.6, "centre_eV": -1.72, "lower_mark_eV": -5.8, "upper_mark_eV": -0.3}}, "states_at_the_fermi_level_per_eV_per_atom": 0.55, "mean_states_per_eV_per_atom_in_ranges_from_the_fermi_level": {"−1.5 to 0 eV": 0.75, "−0.3 to 0 eV": 0.72, "0 to 0.3 eV": 0.45, "0 to 1.5 eV": 0.51}, "shares_at_the_fermi_level_percent": {"Ga 4p": 48, "Sr 4d": 24, "La 5d": 22, "La 4f": 1, "Ga 4s": 1, "the rest": 3}, "states_at_the_fermi_level_per_eV_per_atom_of_its_element": {"Sr 4d": 0.46, "La 5d": 0.86, "La 4f": 0.056, "Ga 4s": 0.007, "Ga 4p": 0.46}}, "structure": {"cell": {"a": 4.341, "b": 4.585, "c": 19.645}, "sites": [["Sr", "4i", 0, 0, 0.1826], ["La", "2b", 0, 0.5, 0.5], ["Ga", "4i", 0, 0, 0.3696], ["Ga", "4j", 0.5, 0, 0.4372]], "relaxed_in": "r²SCAN", "starting_structure": "a calculated one from the Alexandria database"}, "ground_state": {"method": "r²SCAN", "program": "our DFT code", "energy_above_hull_meV_per_atom": 15, "magnetic_order": "none"}, "notes_on_the_results": {"notes": ["Within 1.5 eV of the Fermi level the density of states, per eV and atom and averaged over about 0.1 eV, is highest (1.04) at −0.45 eV. It stays above half of that from −1.03 to +0.03 eV. Within 1.5 eV of the Fermi level it is lowest (0.32) at +0.45 eV."]}, "run_times": {"this_property": ["Our DFT code, r²SCAN single point with density of states, 2 runs (7 atoms, 9×9×9 k-mesh, 16×16×16 k-mesh for the density of states): 41 to 65 s each on 16 vCPUs (AMD EPYC).", "Of these, the runs added for the analysis of the shells (methods run: r²SCAN) used 11 vCPU-minutes.", "Of these, the runs added for the analysis of the Fermi level (methods run: r²SCAN) used 17 vCPU-minutes.", "A calculation may also rest on runs that weren't added for it."]}}